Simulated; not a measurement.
{"formula": "Ca3VI8", "space_group": "R-3m", "property": "refractive index and optical absorption", "method": {"name": "r²SCAN+U+rVV10 by independent particles, moved to HSE06's gap, without excitons, local fields, phonons or spin–orbit coupling", "program": "dft", "known_error": "We have no test on magnets, and in our tests on 54 other crystals with direct gaps over 1.2 eV, it missed the refractive index measured below the gap by 3% on average."}, "notes": ["In a magnet one shift for all transitions is crude, and those within an ion's own shell, which colour many such crystals, are missing. Local fields would lower the index and the absorption most for light polarised perpendicular to its layers. In our tests on four layered semiconductors, that index less the one within the layers was 0.2 to 0.6 too high, so a large birefringence may be half the real one, and a small one many times too small or of the wrong sign. If p, d or f levels of I form a band edge, spin–orbit coupling mixes them, which can brighten a weak or forbidden transition, though not one that parity forbids, and can shrink the spread between polarisations.", "The onsets share the error of HSE06's gap. In our tests on 44 magnetic insulators of 3d metals, HSE06 missed the measured gap, mostly an edge of absorption, by 0.7 eV on average, and was usually too wide.", "The remaining notes are on the crystal's structure and ground state.", "In our tests on five chlorides and bromides, the gap in r²SCAN with a U was up to 1.5 eV too narrow.", "r²SCAN+U+rVV10 can choose the wrong magnetic order, or give one to a crystal that really has none."], "caution": "Some of these results are doubtful; see the notes after them.", "structure": {"cell": {"a": 8.746, "c": 20.948}, "sites": [["Ca", "9d", 0.5, 0, 0.5], ["V", "3b", 0, 0, 0.5], ["I", "6c", 0, 0, 0.2523], ["I", "18h", 0.156, 0.844, 0.5818]], "relaxed_in": "r²SCAN+U+rVV10 (U = 1 eV on V)", "starting_structure": "a calculated one from the Alexandria database"}, "values": {"refractive_index_at_long_wavelengths": 1.95, "electronic_permittivity": 3.81, "refractive_index_at_589_nm": 2.0, "refractive_index_at_589_nm_by_polarisation": {"across c": 2.01, "along c": 1.98}, "birefringence_at_long_wavelengths": 0.028, "birefringence_at_589_nm": 0.032, "abbe_number": 26, "onset_of_direct_absorption_at_1_per_μm_eV": 4.64, "onset_above_band_gap_eV": 0.72, "onset_of_direct_absorption_at_10_per_μm_eV": 5.41, "direct_absorption_at_589_nm_per_μm": 0, "efficiency_of_an_ideal_solar_cell_0.5_μm_thick_by_direct_absorption_percent": 0.0}, "ground_state": {"method": "r²SCAN+U+rVV10", "program": "dft", "energy_above_hull_meV_per_atom": 18, "magnetic_order": "antiferromagnetic"}, "notes_on_the_results": {"notes": ["Every transition is moved up by 0.97 eV, which makes the least direct gap 3.92 eV, as in HSE06. That is also its band gap.", "The transition across r²SCAN+U+rVV10's least direct gap is forbidden or nearly so: its Kane energy 2|p|²/m is under 0.01 eV. The first transition at that point whose mean Kane energy is 1 eV or more lies 1.84 eV higher.", "Direct absorption that is under 1 per μm, but can still matter in a thick piece, begins at the least direct gap of 3.92 eV.", "Some polarisation reaches 1 per μm at 4.57 eV, and at 4.67 eV all of them do, a spread of 0.10 eV. By axis, it is first reached at 4.62 eV across c and 4.66 eV along c.", "Up to 11 eV, the mean ε₂, smoothed by 0.1 eV, has peaks of 5.5 at 6.1 eV and 6.7 at 8.0 eV.", "The order of its spins splits polarisations that the given structure makes alike, so the spread of the onsets is unsure, and the birefringence may owe something to that order.", "The remaining notes are on the crystal's structure and ground state.", "The crystal's relaxation began in space group C2/m with 12 atoms in the primitive cell, and ended within 0.03 Å of the higher symmetry of space group R-3m.", "The spins lie 8.6 Å or more apart and hardly couple, so they would be paramagnetic at all but the lowest temperatures."]}, "run_times": {"this_property": ["HSE06 single point with band energies (24 atoms, 8 k-points, bands at 4 k-points, spin-polarised): 49 s on 32 vCPUs (AMD EPYC).", "r²SCAN+U+rVV10 single point with independent-particle optics (24 atoms, 48 k-points, 24-point k-mesh for the optics, 374 bands, k·p interpolation between the k-points, spin-polarised): 2.0 min on 16 vCPUs (AMD EPYC).", "r²SCAN+U+rVV10 single point with independent-particle optics (24 atoms, 48 k-points, 1 k-point for the optics, 101 empty bands, spin-polarised): 1.7 min on 16 vCPUs (Intel Xeon).", "Together these used 86 vCPU-minutes."]}}